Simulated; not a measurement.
{"material": "Ca on CdS(0001)", "family": "semiconductors under one contact", "design": {"semiconductor": "CdS", "face": "(0001)", "contact": "Ca"}, "name": "Ca on CdS(0001)", "semiconductor": "CdS", "semiconductor_face": "(0001)", "contact": "Ca", "contact_structure": "fcc", "contact_space_group": "Fm-3m", "spin": "none, so any magnetic order is left out", "terminating_element": null, "segregated_element": null, "method": "Periodic cells of alternating semiconductor and contact, each with two interfaces and its own orientation of the contact, which takes the strain. The learned potential PET-MAD chose each cell's endings and arrangement. Our DFT code then relaxed all but the semiconductor's middle in r²SCAN (PAW, 480 eV). A barrier joins r²SCAN's Fermi level to the bulk's HSE06 band edges through the electrostatic potential in that middle, with spin–orbit coupling in the valence edge. It is the named face's, and the interface energy is the mean of that face's and the opposite one's. The interface energy is against the bulk semiconductor and the strained contact, whose strain energy is the learned potential's, at the chemical potentials given, which are in the middle of any range that is left free, and against the pure element for any added atoms. That with no reservoir has each cell at the potentials that favour it least, of those that the two crystals allow. A relaxation has settled once its forces are under 0.12 eV/Å and the next step promises under 0.03 eV, or once they are under 0.35 eV/Å and two steps have gained under 0.03 eV.", "check_against_measurements": {"summary": "The calculated electron barriers were compared with 84 published values, for cleanly laid metals and a few silicides on 16 semiconductors, and their difference between two semiconductors under one contact was 0.42 eV off (root mean square), or 0.38 eV without two partly finished cases. Diamond, SiC, GaN and ZnO were then set aside, as their barriers had been 0.6 to 1.2 eV off in separate checks of changing the contact, and on the other eleven it was 0.30 eV off, against 0.58 eV for predicting none, with barriers that were 0.16 eV too low on average, and nearly 0.4 eV on ZnS, ZnTe and CdTe. The difference between two contacts on one III–V crystal was worse than predicting none, and so was that between two nitrides or other such compounds on Si or Ge. On Ge, counting a later comparison, six of the seven contacts that were calculated under 0.35 eV measure 0.49 to 0.60. The ordered alloys, InAs, GaSb, AlSb, AlP, BP, BAs, BeTe, CdSe, the polar faces of CdS, compound contacts on any of these but Si and Ge, hole barriers, interface energies and the effect of changing the face are unchecked.", "properties": {"electron barrier": {"bar": "missed, with an error in a change of 0.42 eV, against a bar of 0.40 and 1.50 for predicting no change, once two partly finished cases are counted", "least_change_taken_as_resolved": "0.45 eV"}}, "failed": {"a barrier's change between two contacts on one III–V crystal": "an error in a change of 0.22 eV, against a bar of 0.40 and 0.17 for predicting no change", "a barrier's change between two nitrides or other such compounds on Si or Ge": "an error in a change of 0.36 eV, against a bar of 0.40 and 0.26 for predicting no change"}}, "notes": ["on this polar face the barrier is rough, as the potential's slope in the semiconductor's middle is followed in a straight line to the face", "every interface is clean and at 0 K; the search lets the outer 3 to 4 Å of each crystal mix, which for a reactive metal can take up most or all of the contact, as that may be only 11 Å thick", "the search is short and can miss the lowest arrangement, and the barriers have no image lowering or band bending", "the k-mesh is shifted to leave out the zone's centre, so states at a band's very edge aren't sampled; a negative barrier means that the Fermi level lies in the band, and its size is rough", "VASP supplied the band edges' small steps from the k-mesh to the true extrema, and the spin–orbit shift", "the search could add or remove outer atoms, so the element that meets the contact needn't be the one that usually ends this face"], "caution": "Some of these results are doubtful; see the notes after them.", "electron_barrier_eV": -0.69, "hole_barrier_eV": 2.85, "hse06_band_gap_eV": 2.16, "interface_energy_J_per_m2": -5.09, "interface_energy_with_no_reservoir_J_per_m2": -4.09, "values_are": "means over the cells", "cells_without_a_result": 0, "barrier_standard_error_eV": 0.14, "barrier_standard_error_is": "from the 0.14 eV by which such a contact's cells usually scatter", "chemical_potentials_against_the_elements_eV": {"Cd": -0.81, "S": -0.81, "Ca": 0.0}, "cells": [{"contact_face": "(111)", "contact_strains_percent": [5.9, 5.9], "area_angstrom2": 45.2, "formula": "Ca15Cd21S28", "electron_barrier_eV": -0.69, "hole_barrier_eV": 2.85, "interface_energy_J_per_m2": -5.09, "rough_electron_barrier_at_the_opposite_face_eV": 0.47, "depth_of_the_deepest_atom_whose_bonding_differs_from_the_bulks_angstrom": 3.8, "k_mesh": [4, 4, 1], "largest_force_eV_per_angstrom": 0.305, "relaxation_settled": true, "thickest_mixed_layer_angstrom": 1.9, "contact_atoms": 15, "contact_atoms_over_3.6_angstrom_from_the_semiconductors": 3, "structure_from_the_learned_potential": {"lattice_angstrom": [[0.0, 7.223, 0.0], [-6.256, -3.612, 0.0], [2.127, 1.184, 39.91]], "species": ["S", "S", "S", "Ca", "Ca", "Ca", "S", "S", "Cd", "Cd", "Cd", "S", "S", "S", "Cd", "Cd", "Cd", "S", "S", "S", "Cd", "Cd", "Cd", "S", "S", "S", "Cd", "Cd", "Cd", "S", "S", "S", "Cd", "Cd", "Cd", "S", "S", "S", "Cd", "Cd", "Cd", "S", "S", "S", "Cd", "Cd", "Cd", "S", "S", "Ca", "Ca", "Ca", "S", "S", "S", "Ca", "Ca", "Ca", "Ca", "Ca", "Ca", "Ca", "Ca", "Ca"], "cartesian_positions_angstrom": [[0.014, 7.257, -15.602], [-2.13, 3.643, -15.591], [-4.188, -0.018, -15.598], [-4.203, 2.262, -13.957], [-0.137, 2.486, -13.946], [-1.96, -1.094, -13.956], [-0.04, 4.809, -12.384], [-2.118, 1.26, -12.383], [-5.715, 3.88, -11.341], [-2.535, 3.91, -11.347], [-4.091, -0.583, -11.334], [-0.014, 7.228, -8.902], [-2.092, 3.616, -8.897], [-4.18, 0.01, -8.893], [0.0, 2.405, -8.024], [-4.184, 2.428, -8.023], [-2.104, 6.02, -8.02], [-6.256, -1.204, -5.5], [-2.085, 6.019, -5.5], [-4.17, 2.408, -5.5], [-4.17, 0.0, -4.666], [0.0, 0.0, -4.666], [-2.085, 3.612, -4.666], [-4.17, 0.0, -2.112], [0.0, 0.0, -2.112], [-2.085, 3.612, -2.112], [-6.256, -1.204, -1.277], [-2.085, 6.019, -1.277], [-4.17, 2.408, -1.277], [-6.256, -1.204, 1.277], [-2.085, 6.019, 1.277], [-4.17, 2.408, 1.277], [-4.17, 0.0, 2.112], [0.0, 0.0, 2.112], [-2.085, 3.612, 2.112], [-4.17, 0.0, 4.666], [0.0, 0.0, 4.666], [-2.085, 3.612, 4.666], [-6.256, -1.204, 5.5], [-2.085, 6.019, 5.5], [-4.17, 2.408, 5.5], [-4.163, 2.459, 8.092], [-2.031, 5.984, 8.094], [-0.049, 2.367, 8.092], [-4.171, -0.009, 8.215], [-2.08, 3.605, 9.006], [-6.25, 3.601, 9.005], [-2.069, 3.608, 11.514], [-6.242, 3.61, 11.514], [-0.183, 4.928, 12.954], [-1.873, 1.314, 12.955], [-4.154, 4.583, 12.952], [-4.159, 2.327, 14.566], [-2.14, -1.17, 14.569], [-6.178, -1.169, 14.568], [-6.242, 3.604, 16.159], [-2.071, 3.604, 16.159], [-4.158, -0.006, 16.144], [-2.068, 1.214, 19.438], [-4.159, 4.812, 19.434], [-6.249, 1.21, 19.436], [-4.147, 2.401, 22.732], [-6.228, -1.2, 22.734], [-2.049, 6.018, 22.784]]}, "structure_relaxed_in_r2scan": {"lattice_angstrom": [[0.0, 7.223, 0.0], [-6.256, -3.612, 0.0], [2.128, 1.216, 39.798]], "species": ["S", "S", "S", "Ca", "Ca", "Ca", "S", "S", "Cd", "Cd", "Cd", "S", "S", "S", "Cd", "Cd", "Cd", "S", "S", "S", "Cd", "Cd", "Cd", "S", "S", "S", "Cd", "Cd", "Cd", "S", "S", "S", "Cd", "Cd", "Cd", "S", "S", "S", "Cd", "Cd", "Cd", "S", "S", "S", "Cd", "Cd", "Cd", "S", "S", "Ca", "Ca", "Ca", "S", "S", "S", "Ca", "Ca", "Ca", "Ca", "Ca", "Ca", "Ca", "Ca", "Ca"], "cartesian_positions_angstrom": [[-0.014, 7.218, -15.684], [-2.139, 3.644, -15.565], [-4.17, -0.053, -15.563], [-4.298, 2.32, -13.901], [-0.159, 2.357, -13.904], [-1.83, -1.064, -13.833], [0.131, 4.519, -12.34], [-2.292, 1.488, -12.321], [-5.848, 3.877, -11.509], [-2.387, 4.179, -11.319], [-3.831, -0.526, -11.314], [-0.015, 7.213, -8.95], [-2.098, 3.604, -8.847], [-4.184, -0.01, -8.848], [-0.012, 2.369, -8.066], [-4.206, 2.42, -8.067], [-2.082, 6.019, -8.043], [-6.256, -1.204, -5.5], [-2.085, 6.019, -5.5], [-4.17, 2.408, -5.5], [-4.17, 0.0, -4.666], [0.0, 0.0, -4.666], [-2.085, 3.612, -4.666], [-4.17, 0.0, -2.112], [0.0, 0.0, -2.112], [-2.085, 3.612, -2.112], [-6.256, -1.204, -1.277], [-2.085, 6.019, -1.277], [-4.17, 2.408, -1.277], [-6.256, -1.204, 1.277], [-2.085, 6.019, 1.277], [-4.17, 2.408, 1.277], [-4.17, 0.0, 2.112], [0.0, 0.0, 2.112], [-2.085, 3.612, 2.112], [-4.17, 0.0, 4.666], [0.0, 0.0, 4.666], [-2.085, 3.612, 4.666], [-6.256, -1.204, 5.5], [-2.085, 6.019, 5.5], [-4.17, 2.408, 5.5], [-4.16, 2.453, 8.07], [-2.03, 5.99, 8.072], [-0.032, 2.379, 8.07], [-4.159, -0.004, 8.446], [-2.072, 3.606, 9.008], [-6.242, 3.607, 9.008], [-2.07, 3.611, 11.494], [-6.244, 3.605, 11.494], [-0.161, 4.912, 12.925], [-1.898, 1.302, 12.92], [-4.159, 4.611, 12.921], [-4.156, 2.338, 14.532], [-2.131, -1.174, 14.531], [-6.184, -1.175, 14.534], [-6.248, 3.614, 16.173], [-2.081, 3.613, 16.171], [-4.16, -0.002, 16.148], [-2.123, 1.207, 19.519], [-4.155, 4.819, 19.614], [-6.288, 1.22, 19.519], [-4.151, 2.361, 22.682], [-6.278, -1.174, 22.681], [-2.032, 6.051, 22.689]]}}], "notes_on_the_results": {"notes": ["in cell 1 the two interfaces together are rich in the semiconductor's anions, as the search could choose among a face's endings and add atoms; a real contact with fewer to draw on could have another barrier", "at electron barriers under 0.18 eV the Fermi level is inside r²SCAN's own conduction band, whose electrons may hold the barrier up", "in its cell the two crystals have mixed, so the interface isn't abrupt: the barrier there is that of the mixed layer found, and not of the contact's own crystal and face, and the interface energy includes the heat of that reaction, as far as this thin cell and short search let it go", "the search could add or remove atoms at the chemical potentials given, as if from a reservoir, and the interface energy includes what that gained; had the two crystals been their only source, with pure elements left over, the same cells would give −4.09 J/m², or less if those elements reacted in turn", "the calculated gap is 0.2 to 0.4 eV narrower than the measured one"]}, "run_times": ["structure search with the learned potential PET-MAD (64 atoms): 468 s on 16 vCPUs (AMD EPYC).", "r²SCAN relaxation in our DFT code (64 atoms): 140 s on 16 vCPUs (AMD EPYC).", "r²SCAN single point in our DFT code (64 atoms): 151 s on 16 vCPUs (AMD EPYC)."]}